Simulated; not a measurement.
{"formula": "CdTaSbO6", "space_group": "P-31c", "property": "Bader charges", "method": {"name": "r²SCAN, with Bader's analysis of the density", "program": "our DFT code", "known_error": "In our tests on over 100 crystals, our DFT code's and VASP's mean charges of an element differed by 0.01 e in the median, and by about 0.3 e at most, in perchlorates, where our DFT code's match a calculation with all the electrons."}, "notes": ["A Bader charge is not an oxidation state: in a salt it's usually smaller, and in an alloy it also counts how the atoms share the space.", "Our own script averages the atoms' charges, and gives any maximum of the density on a bond between two like atoms of a non-metal or metalloid to those atoms.", "The values leave out spin–orbit coupling.", "The remaining notes are on the crystal's structure and ground state.", "In a wide-gap oxide of Ti, V, Nb, Ta, Mo or W, the gap in r²SCAN is typically 0 to 15% below the measured edge of absorption, by our tests."], "values": {"mean_charges_e": {"Cd": 1.45, "Ta": 3.02, "Sb": 3.07, "O": -1.26}, "mean_basin_volumes_Å3": {"Cd": 14.9, "Ta": 9.1, "Sb": 8.9, "O": 13.8}}, "structure": {"cell": {"a": 5.287, "c": 9.562}, "sites": [["Cd", "2b", 0, 0, 0], ["Ta", "2c", "1/3", "2/3", 0.25], ["Sb", "2d", "2/3", "1/3", 0.25], ["O", "12i", -0.001, 0.3671, 0.1381]], "relaxed_in": "r²SCAN", "starting_structure": "a calculated one from the Alexandria database"}, "ground_state": {"method": "r²SCAN", "program": "our DFT code", "energy_above_hull_meV_per_atom": 58, "magnetic_order": "none"}, "run_times": {"this_property": ["Our DFT code, r²SCAN single point with Bader charges (18 atoms, 196 k-points): 27 s on 4 vCPUs (Intel Xeon)."]}}